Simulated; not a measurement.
{"formula": "Cs2SnI6", "space_group": "Fm-3m", "property": "the band gap in LAK, TASK, mTASK or HLE17, semilocal stand-ins for a hybrid", "method": {"name": "a meta-GGA made for gaps, starting from the crystal as relaxed in r²SCAN+rVV10", "program": "VASP 6.6.1", "settings": {"functional": "mTASK"}, "run_in": "mTASK", "in_general": "Each meta-GGA is self-consistent on the ground state's structure and magnetic order, without spin–orbit coupling. In our tests against measured gaps, mean errors for s–p semiconductors and wide-gap insulators were: TASK +0.1 and −0.5 eV, mTASK +0.4 and +0.5, LAK −0.2 and −2.4, HLE17 −0.3 and −1.7, and r²SCAN −0.6 and −2.5. All were low for oxides with empty d shells, and TASK averaged −0.7 in oxides and fluorides. VASP gives the levels, and our own scripts find the band edges. Any check in GPAW calls Libxc through a wrapper of our own for LAK and HLE17, and makes some of its PAW files afresh."}, "values": {"band_gap_in_mTASK_in_eV": 1.02, "excess_of_the_least_direct_gap_over_the_band_gap_in_mTASK_in_eV": 0}, "structure": {"cell": {"a": 11.613}, "sites": [["Cs", "8c", 0.25, 0.25, 0.25], ["Sn", "4a", 0, 0, 0], ["I", "24e", 0.2474, 0, 0]], "relaxed_in": "r²SCAN+rVV10", "starting_structure": "a measured one from the Crystallography Open Database"}, "notes_on_the_results": {"notes": ["Band gap in mTASK, by VASP, on the structure that r²SCAN+rVV10 gave: 1.02 eV, direct, at Γ.", "Band gap in r²SCAN+rVV10 itself, by our DFT code in the ground state: 0.26 eV, direct, at Γ."]}, "run_times": {"this_calculation": ["VASP, mTASK ground state and band-edge search (9 atoms, 4×4×4 k-mesh): 2.4 min on 16 vCPUs (AMD EPYC)."]}}